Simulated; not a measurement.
{"formula": "Sr4SnN4", "space_group": "P-1", "property": "elastic stiffness", "method": {"name": "r²SCAN, from the stresses under strains of about 1% with the atoms relaxed, at 0 K", "program": "dft", "known_error": "In our tests of r²SCAN on semiconductors and insulators without moments, the bulk modulus was typically 6% from the measured one (167 crystals), and the shear modulus 4%, mostly too high (57)."}, "notes": ["The constants are the independent ones, in Voigt's notation, with x along a and y in the plane of a and b.", "The first three moduli are a polycrystal's, as Hill's means of Reuss's and Voigt's bounds, and they give the sound speeds and the Debye temperature. The hydrostatic bulk modulus is a single crystal's, in the limit of zero pressure. The minimum conductivity is Cahill's estimate of what vibrations alone would carry in the same solid fully disordered, at high temperature, and isn't the crystal's.", "An elastically stable crystal can still have unstable vibrations.", "The values leave out spin–orbit coupling."], "values": {"bulk_modulus_GPa": 74.5, "shear_modulus_GPa": 33.8, "young_modulus_GPa": 88.1, "poisson_ratio": 0.3, "elastically_stable": true, "elastic_constants_GPa": {"C11": 131, "C12": 54.1, "C13": 45.2, "C22": 131, "C23": 56.0, "C33": 106, "C44": 31.2, "C55": 35.5, "C66": 44.7, "C14": -4.8, "C15": 7.0, "C16": -5.8, "C24": 7.3, "C25": 12.5, "C26": -0.9, "C34": -8.1, "C35": -1.6, "C36": -0.2, "C45": -9.3, "C46": 3.4, "C56": 3.4}, "density_g_per_cm3": 5.01, "hydrostatic_bulk_modulus_GPa": 73.5, "bulk_modulus_bounds_GPa": [73.5, 75.4], "shear_modulus_bounds_GPa": [31.1, 36.5], "universal_anisotropy_index": 0.88, "bulk_over_shear_modulus": 2.2, "young_moduli_along_x_y_z_GPa": [101, 81.8, 71.1], "linear_compressibilities_along_x_y_z_per_TPa": [4.37, 3.49, 5.74], "longitudinal_sound_speed_km_per_s": 4.88, "transverse_sound_speed_km_per_s": 2.6, "mean_sound_speed_km_per_s": 2.9, "debye_temperature_K": 322, "minimum_lattice_thermal_conductivity_W_per_m_K": 0.78}, "structure": {"cell": {"a": 6.413, "b": 6.499, "c": 9.521, "alpha": 71.56, "beta": 79.43, "gamma": 67.96}, "sites": [["Sr", "2i", 0.225, 0.4287, 0.327], ["Sr", "2i", 0.2293, 0.9573, 0.1092], ["Sr", "2i", 0.2614, 0.7726, 0.5215], ["Sr", "2i", 0.273, 0.5091, 0.932], ["Sn", "2i", 0.2843, 0.1512, 0.7439], ["N", "2i", 0.0212, 0.2983, 0.8927], ["N", "2i", 0.1005, 0.1709, 0.5759], ["N", "2i", 0.4844, 0.3678, 0.6936], ["N", "2i", 0.4924, 0.8213, 0.8638]], "relaxed_in": "r²SCAN", "starting_structure": "a calculated one from the Materials Project"}, "ground_state": {"method": "r²SCAN", "program": "dft", "energy_above_hull_meV_per_atom": 30, "magnetic_order": "none"}, "notes_on_the_results": {"notes": ["The remaining notes are on the crystal's structure and ground state.", "At its size, the gap in r²SCAN is typically 20 to 40% too narrow, by our tests, and can be under half the real one."]}, "run_times": {"this_property": ["r²SCAN relaxation in a fixed cell for the elastic constants, 6 runs (18 atoms, 60 k-points): from 30 s (4 steps) to 92 s (5 steps) on 4 vCPUs, summing to 6.4 min.", "r²SCAN relaxation in a fixed cell for the elastic constants, 5 runs (18 atoms, 60 k-points): from 3 s (4 steps) to 4 s (5 steps) on one H100 GPU, summing to 18 s.", "r²SCAN relaxation in a fixed cell for the elastic constants, 2 runs (18 atoms, 60 k-points): 10 s (3 steps) and 14 s (4 steps) on 16 vCPUs (AMD EPYC).", "Together these used 32 vCPU-minutes and 18 s of an H100."]}}